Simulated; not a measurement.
{"formula": "Zr4CoNiBi2", "space_group": "Pm", "property": "Bader charges", "method": {"name": "r²SCAN, with Bader's analysis of the density", "program": "our DFT code", "known_error": "In our tests on over 100 crystals, our DFT code's and VASP's mean charges of an element differed by 0.01 e in the median, and by about 0.3 e at most, in perchlorates, where our DFT code's match a calculation with all the electrons."}, "notes": ["Sites are numbered by element in the order of the structure's list, and are given only where an element's atoms differ by 0.05 e or more.", "A Bader charge is not an oxidation state: in a salt it's usually smaller, and in an alloy it also counts how the atoms share the space.", "Our own script averages the atoms' charges, and gives any maximum of the density on a bond between two like atoms of a non-metal or metalloid to those atoms.", "Electrons between the atoms, as in an electride, count as an atom's unless the density has a maximum there.", "The values leave out spin–orbit coupling.", "The remaining notes are on the crystal's structure and ground state.", "r²SCAN puts the magnetic metals Cr, Fe and Co too low in energy beside many of their compounds, so one that has been made can seem unstable, most of all where that element is among its competing phases.", "r²SCAN can give a metal moments that are too large, or that the real one lacks, and can choose the wrong order."], "values": {"mean_charges_e": {"Zr": 1.38, "Co": -1.53, "Ni": -1.54, "Bi": -1.23}, "charges_of_unlike_sites_e": {"Zr1": 1.43, "Zr2": 1.36, "Zr3": 1.34, "Zr4": 1.41, "Bi1": -1.2, "Bi2": -1.27}, "mean_basin_volumes_Å3": {"Zr": 16.2, "Co": 20.4, "Ni": 20.4, "Bi": 30.7}}, "structure": {"cell": {"a": 5.795, "b": 3.827, "c": 7.89, "beta": 107.28}, "sites": [["Zr", "1a", 0, 0, 0], ["Zr", "1a", 0.3977, 0, 0.4569], ["Zr", "1b", 0.076, 0.5, 0.6509], ["Zr", "1b", 0.4723, 0.5, 0.1017], ["Co", "1a", 0.3394, 0, 0.8509], ["Ni", "1b", 0.1262, 0.5, 0.259], ["Bi", "1a", 0.8466, 0, 0.3424], ["Bi", "1b", 0.6257, 0.5, 0.7626]], "relaxed_in": "r²SCAN", "starting_structure": "a calculated one from the Open Quantum Materials Database"}, "ground_state": {"method": "r²SCAN", "program": "our DFT code", "energy_above_hull_meV_per_atom": 85, "magnetic_order": "antiferromagnetic"}, "run_times": {"this_property": ["Our DFT code, r²SCAN single point with Bader charges (16 atoms, 294 k-points, spin-polarised): 2.0 min on 16 vCPUs (AMD EPYC)."]}}